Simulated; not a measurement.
{"formula": "CaSiN2", "space_group": "Pbca", "property": "point defect", "of": {"defect": "Ni on Ca's site", "site": ["Ca", "8c", 0.241, 0.509, 0.5651]}, "method": {"name": "r²SCAN supercell at one k-point, searched from several starting structures in PBEsol, relaxed in VASP, given its energies by single points in our DFT code, corrected for its size, and set against HSE06's band edges", "program": "VASP 6.6.1 for the supercells' structures, with our DFT code for their energies, our DFT code for the band edges and the permittivity, and pydefect 0.10.1 for the correction", "known_error": "Twenty-nine levels of Ti to Cu, nearly all in tetrahedral semiconductors, were 0.2 eV from measured ones on average, but both in gaps of over 3.5 eV were 0.8 too high; formation energies were 0.5 eV off for Schottky and Frenkel pairs, nearly all in halides, and a like calculation of neutral oxygen vacancies was 0.8 eV off. All those tests but the oxygen vacancies' had VASP's energies for the supercells, and not our DFT code's. The cells weren't relaxed again in our DFT code, which would usually change the energies only slightly. A capture's relaxation and emission peak are more sensitive to that."}, "notes": ["The remaining notes are on the crystal's structure and ground state.", "A real form can lie above another if it is made at high pressure or temperature. DFT can also misrank two forms, as r²SCAN puts rutile above anatase, and hcp Co above bcc.", "The gap in r²SCAN is typically 20 to 30% too narrow, by our tests."], "caution": "Some of these results are doubtful; see the notes after them.", "structure": {"cell": {"a": 5.121, "b": 10.196, "c": 14.788}, "sites": [["Ca", "8c", 0.1521, 0.2257, 0.1875], ["Ca", "8c", 0.241, 0.509, 0.5651], ["Si", "8c", 0.1837, 0.23, 0.4373], ["Si", "8c", 0.2272, 0.5163, 0.812], ["N", "8c", 0.0949, 0.5232, 0.2156], ["N", "8c", 0.1486, 0.7231, 0.0354], ["N", "8c", 0.1953, 0.5732, 0.4091], ["N", "8c", 0.2234, 0.1799, 0.8382]], "relaxed_in": "r²SCAN", "starting_structure": "a measured one from the Crystallography Open Database"}, "values": {"host_band_gap_eV": 4.75, "stable_charges": [2, 0, -1, -2, -4], "further_charges_may_be_stable": true, "transition_levels": [{"charges": "+2/0", "above_valence_band_eV": 0.21, "below_conduction_band_eV": 4.54}, {"charges": "0/-1", "above_valence_band_eV": 2.17, "below_conduction_band_eV": 2.58}, {"charges": "-1/-2", "above_valence_band_eV": 3.03, "below_conduction_band_eV": 1.72}, {"charges": "-2/-4", "above_valence_band_eV": 4.66, "below_conduction_band_eV": 0.09}], "formation_energy_with_fermi_level_at_valence_band_top_eV": {"+2": 1.26, "0": 1.69, "-1": 3.86, "-2": 6.89, "-3": 11.59, "-4": 16.2}, "formation_energy_with_fermi_level_in_mid_gap_eV": 1.48, "growth_for_these_energies": {"favours_the_defect": "most", "chemical_potentials_from_elements_at_0_K_eV": {"Ni": 0.0, "Ca": -1.83}, "in_equilibrium_with": ["N₂ gas at 1000 K and 1 bar", "elemental Ni", "solid Ca₂Si₅N₈ from the Materials Project"]}, "unpaired_electrons": {"+2": null, "0": 2, "-1": 1, "-2": 0, "-4": 0}, "capture_of_a_carrier": {"charge_before": 0, "captures": "electron", "zero_phonon_line_eV": 2.58, "relaxation_energy_eV": 0.82, "mean_phonon_energy_meV": 66, "huang_rhys_factor": null, "classical_barrier_to_nonradiative_capture_eV": 0.94, "emission_peak_if_radiative_eV": 1.76, "emission_width_at_300_K_eV": 0.59}}, "ground_state": {"method": "r²SCAN", "program": "our DFT code", "energy_above_hull_meV_per_atom": 14, "magnetic_order": "none"}, "notes_on_the_results": {"notes": ["Charges from +2 to −4 were calculated, in a supercell of 128 atoms whose images lie 10.2 Å apart. There, at one mean-value k-point, away from Γ, VASP relaxed 40 defect structures with PBEsol, and then, with r²SCAN, the best at each charge that the defect held. A relaxation stops, often at its first step in the second functional, once it is predicted to gain under 4 meV more in the first or 8 meV in the second, and that gain is counted. One that runs out of steps may have up to 50 meV left. The size correction (after Kumagai and Oba) uses a static permittivity of 10.9 to 17.4 by axis. Of two sites it is on the one that is lowest at a charge of 0, by 0.19 eV in PBEsol. Its other charges were started only there, and on another site its levels may differ.", "Aligned by the mean electrostatic potential, HSE06's valence-band top lies 0.59 eV below r²SCAN's, and its conduction-band bottom 0.15 eV above r²SCAN's, whose gap is 4.01 eV with the supercell's settings. Unless it is said below, a deep level stays put while those edges move, so its depth changes by that edge's shift.", "The formation energies and levels are from single points in our DFT code with r²SCAN, at the same k-point, on the structures that VASP relaxed: the perfect cell's and the defect's at charges of +2, 0, −1, −2, −3 and −4. The elements' energies are our DFT code's too, as the chemical potentials are. The structures, the spins, the orbitals that decide which states count and the relaxation that follows a capture are VASP's. So are r²SCAN's own gap and band edges above, and the energy by which the perfect crystal traps a carrier, which therefore compares only roughly with the energies here. Any other structure's energy is VASP's, plus the two codes' difference at the nearest of those charges.", "The level (+2/0) is where those two charges cross, but the charge +1 may be stable between them, since its electron might trap itself in so polar a crystal, and no distortion that would trap it was calculated. The charge of 0 may not be stable at all, since the state at a charge of +1 may lie lower. The level (−2/−4) takes more than one electron at once, but there the charge −3 lies 0.05 eV higher, so near that a negative U isn't shown.", "At a charge of 0, with two unpaired electrons and 83% of the atoms' spin on one Ni, it has 4 N at 2.04 to 2.41 Å, where Ca had 5 N at 2.40 to 2.81 Å (of which 1 N is now 3.31 Å away), and lies 0.4 Å off the site. At a charge of −1, with one unpaired electron and 91% of the atoms' spin on one Ni, it has 3 N at 1.99 to 2.07 Å, where Ca had 5 N at 2.40 to 2.81 Å (of which 2 N are now 3.09 to 3.42 Å away), and lies 0.8 Å off the site, and one Ca atom has moved 0.8 Å towards the defect's site. At a charge of +2, it has 3 N at 1.86 Å, where Ca had 5 N at 2.40 to 2.81 Å (of which 2 N are now 3.15 to 3.38 Å away), and lies 0.9 Å off the site. At a charge of −2, it has 2 N at 1.93 Å, where Ca had 5 N at 2.40 to 2.81 Å (of which 3 N are now 2.99 to 3.70 Å away), and lies 1.2 Å off the site, and one Ca atom has moved 1.3 Å towards the defect's site. At a charge of −4, it has 3 N at 2.13 to 2.96 Å, 1 Si at 2.48 Å and 2 Ca at 2.58 Å, where Ca had 5 N at 2.40 to 2.81 Å (of which 3 N are now 2.90 to 3.49 Å away), and lies 0.9 Å off the site, and one Ca atom has moved 1.5 Å towards the defect's site.", "At a charge of 0 the defect can capture an electron from the conduction-band bottom, which frees 2.58 eV. The atoms then move, by 4.9 amu^½ Å in mass-weighted distance, and give 0.82 eV to phonons, so the emission peaks at 1.76 eV. Of that relaxation, 0.26 eV is the correction for the cell's size, mostly for the ions' polarisation beyond it. The motion and its forces are only those within the cell. By the forces that set off that motion, the phonons' mean energy is 66 meV, and so the Huang–Rhys factor is 12. That makes the band 0.55 eV wide at half its height in the cold, and 0.59 eV at 300 K. The two states' parabolas cross 0.94 eV up, which is the classical barrier to capture without light. Any error in HSE06's gap passes into these energies. Stiff modes rule the phonons' mean energy, and far softer ones the atoms' motion, so that Huang–Rhys factor can't be trusted. This isn't the light of a transition within Ni's own d or f shells, which wasn't calculated. The electron is taken from its band's edge, though by this method it first traps itself in this crystal, by perhaps 0.20 eV, which would lower the zero-phonon line by as much. In our tests in GaN, this method's emission peaks were 0.15 to 0.9 eV too low.", "Where Ni has a partly filled d or f shell, its levels are less sure, since r²SCAN misplaces such a shell. At a charge of +2 a state with two unpaired electrons lay lowest in PBEsol, but had some of its charge in a band. So the one that was kept, with no unpaired electrons, may be an excited state, and that charge more stable than it seems. That near the conduction-band bottom, and at so high a charge, (−2/−4) may not lie in the gap at all, given the error of the correction for the cell's size.", "These further numbers aren't settled. A state at a charge of +1 isn't counted, since some of the charge is in a band. If it is counted, then by r²SCAN's own states, at +2, +1, 0, −1, −2, −3 and −4, the metastable (+2/+1) lies 0.47 eV above the valence-band top. A carrier in a wide orbital is counted from its band edge there, and moves with it from r²SCAN to HSE06. The energy of so spread a hole depends on the cell. At its one k-point, the perfect crystal's highest filled level lies 0.07 eV below the valence-band top.", "N₂ is taken as no richer than at 1000 K and 1 bar, and all else is at 0 K. With the Fermi level less than 1.30 eV below the conduction-band bottom its energy is below zero, so it would form until it had pushed the Fermi level back.", "The level (+2/0) lies inside r²SCAN's own valence band, and would leave the gap if it moved with that edge to HSE06's. The level (−2/−4) lies inside r²SCAN's own conduction band, and would leave the gap if it moved with that edge to HSE06's. By this method, the last hole at a charge of +2 is bound hardly more deeply, if at all, than one that traps itself in the perfect crystal, which gains perhaps 0.26 eV with its self-interaction avoided. So it may belong or pass to the host, and that charge may not be stable. By this method, the last electron at a charge of −4 is bound hardly more deeply, if at all, than one that traps itself in the perfect crystal, which gains perhaps 0.20 eV with its self-interaction avoided. So it may belong or pass to the host, and that charge may not be stable. An electron that might trap itself beside it wasn't sought. Only the nearest neighbours are listed, so longer bonds may be left out. HSE06 often makes so wide a gap too narrow, by a few tenths of an eV or, in the widest, by over 2 eV, so levels may lie further from one edge or both than is given, and one just inside the true gap may be missed. The edges' error also passes into the formation energies of charged states, and of those with a shallow or localised carrier.", "The remaining notes are on the crystal's structure and ground state.", "The crystal lies 14 meV per atom above another structure of this formula, one from our own calculations in space group P2_12_12_1."]}, "run_times": {"this_property": ["Our DFT code, r²SCAN single point (64 atoms, 16 k-points): 15 s on 16 vCPUs (AMD EPYC).", "Our DFT code, r²SCAN single point, 7 runs (128 atoms, 1 k-point): from 45 s (charged cell) to 2.8 min (spin-polarised, charged cell) on 4 vCPUs (Intel Xeon), summing to 11 min.", "Our DFT code, HSE06 single point with band energies (64 atoms, 8 k-points, bands at 1 k-point): 3.4 min on 32 vCPUs (AMD EPYC).", "Our DFT code, r²SCAN single point with band energies (64 atoms, 30 k-points, bands at 4 k-points): 25 s on 16 vCPUs (AMD EPYC).", "Our DFT code, r²SCAN DFPT Γ-point phonons, permittivity and Born charges with their ground state (64 atoms, 16 k-points, further k-points of its own for the field's response): 5.7 min on 16 vCPUs (AMD EPYC).", "pydefect, finite-size charge corrections, 43 runs: 2 to 4 s each on 4 vCPUs (AMD EPYC), summing to 2.3 min.", "Its runs, timed or not, include those on the perfect crystal, and any on an element, but not those behind its hull of competing phases."]}}